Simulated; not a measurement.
{"formula": "Ti4V", "space_group": "P-1", "property": "altermagnetism and spin splitting", "method": {"name": "r²SCAN", "program": "dft", "known_error": "Its classing of a given order agreed with a second analysis for all 137 antiferromagnets in our tests, so it is as sure as the calculated order and structure."}, "notes": ["These values belong to the calculated collinear order, which may well not be the real one, and another order would have others.", "The remaining notes are on the crystal's structure and ground state.", "r²SCAN can give a metal moments that are too large, or that the real one lacks, and can choose the wrong order."], "caution": "The crystal's structure or ground state is in some doubt; see the notes after the results.", "structure": {"cell": {"a": 2.823, "b": 2.898, "c": 11.502, "alpha": 92.94, "beta": 94.01, "gamma": 116.26}, "sites": [["Ti", "2i", 0.121, 0.2609, 0.3981], ["Ti", "2i", 0.3172, 0.4284, 0.8076], ["V", "1a", 0, 0, 0]], "relaxed_in": "r²SCAN", "starting_structure": "a calculated one from the Materials Project"}, "values": {"is_altermagnet": false, "largest_spin_moment_within_a_sphere_μB": 1.59}, "ground_state": {"method": "r²SCAN", "program": "dft", "energy_above_hull_meV_per_atom": 76, "magnetic_order": "antiferromagnetic"}, "notes_on_the_results": {"notes": ["In the calculated order, spins are parallel out to 2.82 Å, and opposed in all of the V–V pairs at 2.90 Å and in all at 3.02 Å. The real crystal's pattern can be another.", "It isn't an altermagnet, since a translation takes one spin's atoms to the other's, which makes the two spins' bands the same at every k-point. None of the orders that were searched is one.", "The remaining notes are on the crystal's structure and ground state.", "The crystal's relaxation began in space group Fmmm with 5 atoms in the primitive cell, and didn't keep that symmetry.", "Against the structure on which the magnetic orders were first compared, the lowest one's relaxation strains the crystal by up to 2.0% and shifts atoms by up to 0.34 Å."]}}